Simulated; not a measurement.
{"formula": "CsNiIrF6", "space_group": "Imma", "property": "Mössbauer parameters", "of": {"nucleus": "193Ir"}, "method": {"name": "r²SCAN", "program": "dft", "known_error": "These runs use the DFT code's usual PAW data, as the ground state did."}, "notes": ["The hyperfine field rests on the calculated magnetic order, leaves out its orbital and dipolar parts, which can be as large, and isn't given as a value. It has hardly been tested at this nucleus, and may be several times off.", "Spin–orbit coupling is left out, which can move the gradients at and beside Ir. In our tests it moved some heavy elements' by next to nothing, and Bi's in Bi₂Se₃ by over half.", "The gradients are those of the magnetic state, whose order, uneven filling of the orbitals or slight distortion can give a site a gradient or an asymmetry that the structure's symmetry forbids.", "The remaining notes are on the crystal's structure and ground state.", "In our tests on five chlorides and bromides, the gap in r²SCAN with a U was up to 1.5 eV too narrow. We have tested no fluoride, whose gap may be several eV too narrow.", "With spin–orbit coupling a gap in r²SCAN+U is usually too narrow, so it needn't be nearer the real one than the gap without.", "r²SCAN+U can choose the wrong magnetic order, or give one to a crystal that really has none."], "values": {"sites": {"Ir": {"isomer_shift_mm_per_s": -3.06, "quadrupole_splitting_mm_per_s": 1.82, "Vzz_1e21_V_per_m2": 11.8, "asymmetry": 0.04, "Vzz_axis": "towards a neighbouring F", "contact_hyperfine_field_T": null}}}, "structure": {"cell": {"a": 7.422, "b": 7.249, "c": 10.466}, "sites": [["Cs", "4e", 0, 0.25, 0.6069], ["Ni", "4c", 0.25, 0.25, 0.25], ["Ir", "4a", 0, 0, 0], ["F", "4e", 0, 0.25, 0.3119], ["F", "4e", 0, 0.25, 0.9152], ["F", "16j", 0.2035, 0.049, 0.1213]], "relaxed_in": "r²SCAN+U (U = 2.4 eV on Ni)", "starting_structure": "a guess, made by putting other elements into a known structure and scaling its cell"}, "ground_state": {"method": "r²SCAN+U", "program": "dft", "energy_above_hull_meV_per_atom": 27, "magnetic_order": "antiferromagnetic"}, "notes_on_the_results": {"notes": ["The parameters are for atoms at rest. Velocities are for the γ ray of 73 keV. They are calculated without the U, on the structure and in the magnetic order that r²SCAN+U gave. The splitting has the sign of eQVzz, for the ground level's tabulated quadrupole moment Q of +751 mb (Stone, IAEA, INDC(NDS)-0833, 2021).", "At Ir the calculation gives a contact hyperfine field of zero.", "By Löwdin's projections in the DFT code, Ir's d orbitals hold 7.14 electrons, and dxy + dx²−y² − (dxz + dyz)/2 − dz² is +0.07, with z along the axis of Vzz. These counts move charge from anions to cations, so they compare only between sites with like neighbours, and to about 0.03 electron. A positive imbalance makes Vzz more positive, but uneven p orbitals, which aren't counted, often outweigh it.", "The isomer shift is against Ir metal, from the density at the nucleus by a straight line that is fitted to the measured shifts of 7 sites. So few sites make the known error itself unsure, and five of them are complex ions, which we calculated in salts of our own choice."]}, "run_times": {"this_property": ["r²SCAN single point with electric field gradients (18 atoms, 5×5×5 k-mesh, spin-polarised): 84 s on 4 vCPUs (Intel Xeon).", "r²SCAN single point (18 atoms, 45 k-points, spin-polarised): 36 s on 4 vCPUs (Intel Xeon).", "r²SCAN single point (18 atoms, 5×5×5 k-mesh, spin-polarised): 18 s on 16 vCPUs (Intel Xeon).", "r²SCAN single point (18 atoms, 5×5×5 k-mesh, spin-polarised): 69 s on 16 vCPUs (Intel Xeon).", "Together these used 31 vCPU-minutes."]}}